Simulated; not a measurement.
{"fragment": "SiCl3", "formula": "SiCl3", "covered_by": "Si*, 8 in the cell, or 5.9 a nm²", "face": "Mo₃Si(110)", "about": "Part of a network of reactions for the thermal atomic layer deposition of Mo3Si on itself. The slab was cut from the crystal at rev-vdW-DF2's lattice (a = 4.891 Å), and is 6.7 Å thick, with its lowest 44% of atoms held and Si outermost. In rev-vdW-DF2 it had the lowest surface energy of 15 endings of 5 low-index faces that aren't polar, each in its smallest cell, at chemical potentials midway between those of the film's equilibria with its two neighbouring solids. In rev-vdW-DF2's tests of this slab with Cl, CO and an adatom, a finer k-mesh than the energies' moved an energy of adsorption by up to 0.008 eV (0.5%), a wider cell (where the site was the same) by 0.005 eV (0.3%), and more held layers by 0.05 eV (3.1%), where the percentages are of those energies' mean size.", "method": "Plane-wave PAW DFT in our DFT code. rev-vdW-DF2 made the structures and vibrations, from starts that learned potentials proposed, and r²SCAN+rVV10, optB88-vdW and RPBE are single points on those structures. optB88-vdW is close kin to rev-vdW-DF2, so their agreement shows little. RPBE has no dispersion, so it binds large fragments too weakly, to the slab and to each other. A star marks what is adsorbed. Energies are electronic, with no zero-point energy unless they say so. PET-MAD ran with D3 dispersion. The slab is Mo48Si24, with its lowest 32 atoms held, in a cell of 1.35 nm² by 25 Å, with a dipole correction. Its k-mesh is 2×2 shifted for structures and 3×3 shifted for energies, which are extrapolated from a Gaussian smearing of 0.2 eV. Each energy had a search for lower electronic states. rev-vdW-DF2's also tested for a magnet, and the other methods have spin only where it found one. In a bond or a structure the slab's atoms are marked (s) and the layer's (l), and z is from the slab's highest atom under the layer alone. Atoms count as bonded within 1.22 times the sum of their covalent radii plus 0.1 Å, and hollows of different stacking aren't told apart. Wavenumbers are with the slab held still, so by the reduced mass the stretch of a bond to one of its atoms is too low, by up to about half where that atom is much the lighter. The layer is held still too, so the stretch of a heavy atom's bond to one of its light atoms can be several times too low. The layer serves as the surface. Its atoms stay near their places in the lowest arrangement found in which all touch the slab, and none of the slab's moves by over about 1.8 Å. Each energy is taken against that layer alone. Whatever the equation names is added to the whole layer. Whether such a layer would form, or last at a process's temperature, isn't tested here.", "the_layer_alone_in_rev-vdW-DF2": {"copies_by_their_bonds": {"Si to 3 Mo and 2 Si": 8}, "contacts_of_bonding_length_between_copies": {"Si–Si": 8}}, "known_errors": ["Against 9 binding energies of H, O and small molecules on Ru, Rh and Ir, derived from measurements, the mean absolute error was 0.33 eV (29% of the mean size) in rev-vdW-DF2, 0.49 (43%) in r²SCAN+rVV10, 0.33 (29%) in optB88-vdW and 0.29 (25%) in RPBE. In rev-vdW-DF2, all of them were too strong. RPBE's error is mostly that of NH₃ and two alkanes, which it binds too weakly or not at all. In rev-vdW-DF2, 7 differences between them of over 0.2 eV (0.61 on average) were 25% off, and 100% had the right sign. So rev-vdW-DF2 missed our pass mark (0.2 eV and 25%, with differences under 50% off and 85% right in sign). Trends between faces are barely tested. No measured case had a halogen, a precursor or a large ligand, or was on Mo or a compound.", "That check is of clean faces. Among spectators only two values were checked, water's binding among O on Ru and CO's barrier to burning among O on Rh (with 0.44 of a layer, against the measured 0.5), and the mean absolute error was 0.18 eV (20% of the mean size) in rev-vdW-DF2, 0.33 (37%) in r²SCAN+rVV10, 0.18 (21%) in optB88-vdW and 0.27 (30%) in RPBE. These are too few for a pass.", "A lower arrangement may exist. A fragment that is no step's reactant has seldom had such a start.", "Of 161 random states and tops on covered faces, a search twice as long from another seed found one lower by over 0.1 eV for 29 (18%), by 1.12 eV at most, and only a higher one for 25. It found one for 1 of the 2 that had none.", "In 14 random cases with no spin in the narrower cells, VASP's r²SCAN+rVV10 gave the saddles' heights over their two ends within 0.008 eV of this program's on average (1.0% of their mean size), and 0.04 eV at worst."], "search": "The learned potential PET-MAD relaxed 112 starts, and then 64 changes to the lowest. Another learned potential relaxed the lowest again, with more starts. DFT relaxed 5 of the proposed structures.", "reaction": "3 HCl(g) + SiH4(g) → SiCl3* + 3.5 H2(g)", "its_energy_eV": {"covered": {"rev-vdW-DF2": -2.99, "r²SCAN+rVV10": -2.97, "optB88-vdW": -3.1, "RPBE": -1.62, "range": "1.48 eV, 55% of their mean size (0.13 eV without RPBE)", "signs": "agree"}, "clean": {"rev-vdW-DF2": -3.73, "r²SCAN+rVV10": -3.75, "optB88-vdW": -3.83, "RPBE": -2.56}}, "rise_from_the_clean_face_eV": {"rev-vdW-DF2": 0.74, "r²SCAN+rVV10": 0.78, "optB88-vdW": 0.73, "RPBE": 0.94, "range": "0.21 eV, 26% of their mean size (0.05 eV without RPBE)", "signs": "agree"}, "in_rev-vdW-DF2": {"bonded": "Si to 1 Mo and 1 Si", "bonded_on_the_clean_face": "Si to 1 Mo; Cl to 1 Mo", "bonds_to_the_slab_Å": {"Si2–Mo(s)": [2.6], "Si2–Si(l)": [2.85]}, "own_bonds_Å": {"Cl1–Si2": 2.12, "Si2–Cl3": 2.12, "Si2–Cl4": 2.13}, "bader_charge_e": -0.45, "bader_charges_e": {"Cl1": -0.73, "Si2": 1.75, "Cl3": -0.73, "Cl4": -0.73}, "work_function_eV": {"the_layer_alone": 4.85, "with_it": 5.4}, "wavenumbers_cm-1": "13 43 69 114 123 128 179 186 252 431 438 457", "structure_Å": "Cl1 0.00 0.00 3.28; Si2 1.80 -0.37 2.21; Cl3 2.65 -1.96 3.31; Cl4 2.95 1.20 3.07; Mo(s) 1.61 -0.64 -0.37; Si(l) 0.35 -2.43 0.87"}, "run_times": ["a search for a fragment's layers with the learned potential PET-MAD (104 atoms): 2,033 s on 16 vCPUs (AMD EPYC).", "anneals by molecular dynamics, and relaxations with a learned potential, and not DFT (80 atoms): 95 s on one shared H100.", "relaxations with a learned potential, and not DFT, 2 runs (80 to 84 atoms): 2 to 25 s each on one shared H100.", "rev-vdW-DF2 relaxation of a slab in our DFT code, 10 runs (80 to 84 atoms): 58 to 191 s each on 16 vCPUs (AMD EPYC, Intel Xeon).", "rev-vdW-DF2 single point on a slab in our DFT code, with a search for lower electronic states, 4 runs (80 to 84 atoms): 27 to 588 s each on 16 vCPUs (AMD EPYC, Intel Xeon).", "a search for a fragment's poses with the learned potential PET-MAD (84 atoms): 474 s on 16 vCPUs (AMD EPYC).", "r²SCAN+rVV10 single point on a slab in our DFT code, with a search for lower electronic states, 2 runs (80 to 84 atoms): 138 to 502 s each on 16 vCPUs (AMD EPYC, Intel Xeon).", "optB88-vdW single point on a slab in our DFT code, with a search for lower electronic states, 2 runs (80 to 84 atoms): 53 to 87 s each on 16 vCPUs (AMD EPYC).", "RPBE single point on a slab in our DFT code, with a search for lower electronic states, 2 runs (80 to 84 atoms): 51 to 55 s each on 16 vCPUs (AMD EPYC).", "rev-vdW-DF2 force constants of an adsorbate by finite differences in our DFT code (84 atoms): 483 s on 16 vCPUs (AMD EPYC)."]}